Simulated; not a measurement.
{"material": "amorphous Al₂O₃", "defect": "S in place of Al", "method": "These results are calculated by density functional theory, in the hybrid HSE06 unless a key names another functional. The film is modelled by 6 periodic cells, with no surface, which were chosen from 8 for a low energy and a wide gap. First the learned potential PET-MAD-S 1.6 quenched them from the melt at about 60 K/ps, with springs to keep hot anions from pairing. r²SCAN then aged each by keeping whichever of over 100 local disturbances lowered it, and r²SCAN+rVV10 relaxed it to zero stress. Plain r²SCAN then relaxed its atoms once more. Each site is a random Al atom of a cell. The film only relaxes about the defect, and isn't melted or annealed with it, so an impurity that was there during growth may be bonded otherwise. Our plane-wave PAW DFT code relaxed each charge at fixed volume and spin, first in r²SCAN (500 eV) from distorted starts and from the neighbouring charges' structures, and then in HSE06 (450 eV) from the best of those, at the k-point (¼, ¼, ¼), with Γ too for the band edges. Spin–orbit coupling and zero-point motion are left out. Charged cells have Kumagai and Oba's correction, and vertical levels that of Gake et al., both in our own code, with the film's dielectric constants from perturbation theory in r²SCAN, at Γ in one to three of its cells.", "known_error": "In our tests, mostly on vacancies, H and main-group guests in oxides and nitrides, a site's thermodynamic level in HSE06 moved by 0.05 eV in VASP at the same structures (root mean square), by 0.2 in a cell four times as large, and by 0.2 with 60% more starts, which moved a mean of six sites by 0.1. Most hardly moved, and a few by 1 eV or more. Those starts moved HSE06's vertical levels by 0.4 eV, and formation energies in both HSE06 and r²SCAN by 0.2, apart from two sites in Si₃N₄. Where we compared them, HSE06's gaps of such cells lay from about 1.5 eV under measured ones (SiO₂ and AlN) to about 1 over (Nb₂O₅), so whether a level near an edge is in a real film's gap isn't settled.", "check_against_measurements": "In HSE06, eleven vertical levels in amorphous oxides were 0.9 eV from measured absorption, photoemission and detrapping energies (root mean square), which misses our bar of 0.6, though an absorption also has the attraction that these leave out. The error in a change was 1.2 eV, against 2.1 for predicting none. HSE06's thermodynamic levels in two silicate glasses failed against redox potentials in melts: under 80% of pairs were in order, and changes were worse than predicting none. A melt compensates each charge and these cells don't, and the errors follow the defect's charge, by about 1 eV for each unit.", "definitions": "A level is the Fermi level at which two relaxed charges are equal in energy, whatever barrier lies between them. A vertical level keeps the atoms of its first charge, and has no attraction between electron and hole. Each method's edges are its own highest filled and lowest empty levels of the same cell with nothing added. They can be tail states, and they and the film's own traps can lie on the miscoordinated atoms that a fast quench leaves. U is the level at which a charge gains an electron less that at which it loses one. It is given only at sites where every carrier is on or beside the defect, and the spin on the S changes in both steps with no bond between anions made or broken, so its mean needn't be the difference of the mean levels. A carrier counts as spread if under about half of it lies in a sphere of 15 atoms' volume. So small a cell can't hold a shallow, hydrogen-like state. A state with no unpaired electron is spin-restricted. Each method has its own state of each charge, which is the lowest that it found, except that one with a spread carrier has to be 0.7 eV lower to count, and one with a carrier trapped elsewhere 0.5 eV. Charges that weren't tried can be lower, as the film itself can trap further carriers. A bond is any contact within 0.45 Å of the covalent radii's sum that no third atom bridges at over 80°. Formation energies have the Fermi level at the method's own valence edge, and exchange atoms with orthorhombic S₈ and fcc Al. They leave out what the glass itself gained, where undoing the defect shows a gain. If the S held all the change, its formal valence would be the charge plus 3. An atom's spin or share is that in its Voronoi cell.", "charges_tried": ["+3", "+2", "+1", "0"], "site": "3 of 6", "place_angstrom": [5.97, -0.2, 2.23], "bonds_of_the_Al_that_was_there_in_r2scan": "O at 1.76, O at 1.83, O at 1.85, O at 1.86, O at 2.05 Å", "the_host_cells_atoms_by_number_of_bonds_in_r2scan": {"Al": {"4": 24, "5": 19, "6": 1}, "O": {"2": 4, "3": 59, "4": 3}}, "structure_before_relaxing_made_from_the_r2scan_host": {"lattice_angstrom": [[10.36, -0.039, 0.271], [-0.034, 10.699, -0.003], [0.277, 0.0, 10.578]], "positions_angstrom": {"Al1": [6.64, 3.49, 2.89], "Al2": [4.87, 0.6, 7.61], "Al3": [2.27, 4.06, 1.76], "Al4": [3.29, 3.56, 9.6], "Al5": [0.26, 8.84, 6.88], "Al6": [3.86, 2.22, 3.16], "Al7": [3.17, 7.87, 3.93], "Al8": [10.06, 8.43, 10.14], "Al9": [8.07, 2.17, 9.55], "Al10": [4.71, -0.04, 4.65], "Al11": [8.14, 10.13, 8.16], "Al12": [0.46, 6.26, 5.13], "Al13": [3.46, 5.35, 4.43], "Al14": [5.37, 5.02, 0.51], "Al15": [1.55, 4.8, 7.58], "Al16": [7.13, 4.72, 5.48], "Al17": [10.1, 0.79, 10.67], "Al18": [1.89, 7.46, 0.78], "Al19": [8.29, 7.27, 4.02], "Al20": [7.85, 9.95, 4.78], "Al21": [5.95, 6.98, 3.01], "Al22": [2.87, 0.37, 9.79], "Al23": [0.23, 5.87, 2.11], "Al24": [1.54, 1.74, 7.71], "Al25": [4.91, 2.13, 0.48], "Al26": [2.73, 7.64, 8.69], "Al27": [7.89, 6.03, 0.9], "Al28": [6.01, 8.45, 6.64], "Al29": [8.56, 1.35, 2.71], "Al30": [9.77, 3.57, 4.16], "Al31": [2.48, 9.98, 6.29], "Al32": [5.62, 10.11, 9.77], "Al33": [0.95, 1.42, 2.79], "Al34": [4.57, 7.96, 0.97], "Al35": [2.71, 10.08, 2.18], "Al36": [9.54, 3.67, 7.27], "Al37": [4.51, 5.61, 7.4], "Al38": [10.14, 9.27, 2.44], "Al39": [4.81, 3.06, 5.75], "Al40": [7.15, 7.49, 9.43], "Al41": [9.93, 0.85, 5.75], "Al42": [10.46, 4.06, 10.46], "Al43": [6.22, 3.58, 8.28], "O44": [9.73, 6.1, 3.99], "O45": [8.01, 3.18, 8.09], "O46": [0.76, 10.31, 5.93], "O47": [9.71, 9.16, 8.56], "O48": [5.12, 10.07, 6.33], "O49": [7.03, 6.0, 4.34], "O50": [5.39, 2.39, 2.24], "O51": [5.5, 8.72, 2.36], "O52": [8.98, 8.91, 3.73], "O53": [2.1, 6.56, 4.51], "O54": [1.24, 0.91, 9.28], "O55": [1.8, 3.81, 10.6], "O56": [6.08, 3.57, 4.6], "O57": [1.96, 5.85, 1.54], "O58": [8.75, 4.0, 5.64], "O59": [3.99, 3.88, 0.65], "O60": [2.33, 10.07, 0.54], "O61": [8.89, 0.64, 4.27], "O62": [9.52, 5.29, 1.0], "O63": [4.83, 7.33, 7.3], "O64": [8.72, 0.54, 9.47], "O65": [9.81, 9.76, 0.74], "O66": [3.24, 9.4, 4.8], "O67": [7.5, 0.5, 1.72], "O68": [6.82, 5.84, 10.0], "O69": [4.52, 6.76, 4.11], "O70": [0.61, 4.18, 2.72], "O71": [6.48, 0.24, 8.48], "O72": [6.27, 4.9, 6.99], "O73": [6.35, -0.06, 4.04], "O74": [3.4, 4.04, 3.31], "O75": [10.36, 2.04, 7.15], "O76": [5.26, 6.37, 12.15], "O77": [8.5, 10.51, 6.46], "O78": [2.94, 0.8, 7.09], "O79": [3.82, 1.87, 9.85], "O80": [7.62, 7.09, 2.31], "O81": [2.41, 2.12, 2.14], "O82": [4.13, 1.72, 4.85], "O83": [1.13, 10.33, 2.92], "O84": [2.72, 6.01, 7.96], "O85": [10.08, 7.45, 6.29], "O86": [6.79, 4.61, 1.56], "O87": [3.88, 4.59, 5.97], "O88": [6.04, 8.53, 10.32], "O89": [5.19, 0.34, 0.63], "O90": [4.09, 0.24, 2.92], "O91": [7.08, 8.35, 5.21], "O92": [0.41, 2.14, 4.32], "O93": [2.04, 8.68, 7.39], "O94": [2.98, 8.29, 2.2], "O95": [10.09, 1.34, 1.84], "O96": [8.33, 3.04, 3.17], "O97": [6.45, 2.78, 9.97], "O98": [4.09, 10.17, 8.88], "O99": [7.21, 8.49, 7.98], "O100": [10.36, 4.52, 8.72], "O101": [8.67, 7.4, 10.3], "O102": [3.35, 7.56, -0.3], "O103": [0.7, 4.76, 6.04], "O104": [5.34, 2.32, 7.24], "O105": [2.33, 3.29, 8.04], "O106": [1.25, 7.65, 9.76], "O107": [4.68, 4.48, 8.83], "O108": [9.48, 2.62, 10.47], "O109": [10.73, 7.66, 2.03], "S110": [5.97, -0.2, 2.23]}}, "gap_in_hse06_ev": 5.53, "gap_in_r2scan_ev": 4.41, "levels": [{"charges": "+3/+2", "above_valence_edge_in_hse06_ev": 2.09, "below_conduction_edge_in_hse06_ev": 3.43, "above_valence_edge_in_r2scan_ev": 0.88}, {"charges": "+2/+1", "above_valence_edge_in_hse06_ev": 0.98, "below_conduction_edge_in_hse06_ev": 4.55, "above_valence_edge_in_r2scan_ev": 0.22}, {"charges": "+1/0", "above_valence_edge_in_hse06_ev": 3.71, "below_conduction_edge_in_hse06_ev": 1.81, "above_valence_edge_in_r2scan_ev": 2.56}, {"charges": "+3/+1", "above_valence_edge_in_hse06_ev": 1.54, "below_conduction_edge_in_hse06_ev": 3.99, "above_valence_edge_in_r2scan_ev": 0.55}], "vertical_levels": [{"from_charge": "+2", "to_charge": "+3", "above_valence_edge_in_hse06_ev": -0.79, "below_conduction_edge_in_hse06_ev": 6.32, "notes_on_hse06": ["Here it lies within the valence band."]}, {"from_charge": "+2", "to_charge": "+1", "above_valence_edge_in_hse06_ev": 3.4, "below_conduction_edge_in_hse06_ev": 2.13}, {"from_charge": "+1", "to_charge": "+2", "above_valence_edge_in_hse06_ev": -0.83, "below_conduction_edge_in_hse06_ev": 6.36, "notes_on_hse06": ["Here it lies within the valence band."]}, {"from_charge": "0", "to_charge": "+1", "above_valence_edge_in_hse06_ev": 0.32, "below_conduction_edge_in_hse06_ev": 5.21}], "u_by_charge_in_hse06_ev": {"+2": -1.12, "+1": 2.73}, "states_in_hse06": [{"charge": "+3", "unpaired_electrons": 0, "lowest_of_the_charges_tried_at_fermi_levels": "below 1.54 eV", "formation_energy_in_r2scan_ev": 4.17, "correction_included_in_hse06_ev": 1.76, "bonds_of_the_added_S": "O at 1.44, O at 1.47, O at 1.49, O at 1.52 Å", "other_minima": [{"uncorrected_energy_over_this_in_hse06_ev": 0.42, "unpaired_electrons": 0}], "unpaired_electrons_tried_in_either_method": [0], "starts": {"HSE06": 2, "r²SCAN": 11}, "largest_force_ev_per_angstrom": 0.032, "relaxed_positions_of_atoms_that_moved_over_0.15_angstrom": {"Al1": [6.38, 3.4, 2.93], "Al2": [5.01, 0.67, 7.5], "Al6": [3.58, 2.24, 3.23], "Al7": [3.32, 7.85, 3.92], "Al10": [4.59, 0.11, 4.6], "Al12": [0.51, 6.42, 5.06], "Al14": [5.17, 5.32, 0.54], "Al15": [1.6, 4.71, 7.32], "Al16": [7.27, 4.65, 5.53], "Al18": [1.68, 7.21, 0.65], "Al20": [8.25, 9.78, 4.97], "Al21": [5.98, 6.36, 2.93], "Al22": [3.04, 0.41, 9.82], "Al23": [0.05, 5.76, 2.11], "Al25": [4.79, 2.52, 0.57], "Al26": [2.52, 7.49, 8.62], "Al27": [7.89, 6.25, 0.81], "Al29": [8.48, 1.23, 2.75], "Al30": [10.41, 3.7, 4.66], "Al32": [5.7, 10.27, 9.77], "Al33": [0.84, 1.44, 2.68], "Al34": [4.23, 8.23, 0.81], "Al36": [9.41, 3.43, 7.42], "Al40": [7.01, 7.59, 9.42], "Al42": [10.41, 4.12, 10.29], "O45": [7.9, 3.03, 8.14], "O46": [0.81, 10.21, 5.82], "O48": [5.41, 10.27, 6.15], "O50": [5.05, 2.47, 2.28], "O51": [5.52, 9.13, 2.2], "O52": [9.14, 8.83, 3.76], "O53": [2.16, 6.72, 4.54], "O54": [1.4, 0.86, 9.31], "O55": [1.73, 3.92, 10.49], "O57": [1.8, 5.79, 1.62], "O58": [8.91, 3.89, 5.73], "O59": [3.87, 4.12, 0.63], "O60": [3.15, 10.03, 0.54], "O62": [9.37, 5.27, 0.89], "O63": [4.94, 7.35, 7.19], "O64": [8.66, 0.44, 9.73], "O65": [10.07, 9.75, 0.65], "O66": [3.45, 9.31, 4.9], "O67": [7.68, -0.28, 1.91], "O69": [4.55, 6.6, 4.0], "O70": [0.43, 4.08, 2.72], "O71": [6.61, 0.42, 8.52], "O73": [6.1, 0.35, 3.45], "O74": [3.13, 4.02, 3.36], "O76": [5.17, 6.76, 12.05], "O77": [8.7, 10.46, 6.56], "O79": [3.85, 1.97, 10.0], "O81": [2.25, 2.19, 1.99], "O83": [1.03, 10.34, 2.71], "O84": [2.7, 5.97, 7.79], "O86": [6.25, 4.85, 1.96], "O88": [5.87, 8.65, 10.26], "O89": [5.68, 0.43, 0.89], "O90": [3.64, 0.4, 3.12], "O92": [0.55, 2.02, 4.34], "O95": [9.92, 1.27, 1.79], "O96": [7.87, 2.74, 2.56], "O97": [6.45, 2.87, 10.1], "O98": [4.25, 10.38, 8.8], "O100": [10.39, 4.51, 8.47], "O101": [8.54, 7.62, 10.31], "O102": [3.12, 7.49, -0.39], "O103": [0.99, 4.73, 5.62], "O106": [1.05, 7.4, 9.65], "O108": [9.59, 2.59, 10.23], "O109": [10.57, 7.56, 1.87], "S110": [6.22, -0.29, 2.12]}}, {"charge": "+2", "unpaired_electrons": 1, "carriers": "on or beside the defect", "formation_energy_in_r2scan_ev": 5.05, "correction_included_in_hse06_ev": 0.95, "bonds_of_the_added_S": "O at 1.47, O at 1.52, O at 1.65, O at 1.85 Å", "atoms_with_most_spin": [{"atom": "S110", "spin": 0.41}, {"atom": "O89", "spin": 0.18, "from_the_added_atom_angstrom": 1.8, "bonds": "Al at 1.76, S at 1.85, Al at 1.85 Å"}, {"atom": "O73", "spin": 0.14, "from_the_added_atom_angstrom": 1.6, "bonds": "S at 1.65, Al at 1.83, Al at 2.09 Å"}], "unpaired_electrons_tried_in_either_method": [1], "starts": {"HSE06": 1, "r²SCAN": 22}, "largest_force_ev_per_angstrom": 0.015, "relaxed_positions_of_atoms_that_moved_over_0.15_angstrom": {"Al1": [6.52, 3.43, 3.02], "Al20": [7.93, 9.85, 4.85], "Al21": [5.98, 6.28, 2.92], "Al27": [7.93, 6.22, 0.86], "Al34": [4.46, 8.08, 0.87], "O48": [5.25, 10.14, 6.26], "O51": [5.62, 9.15, 2.05], "O60": [2.54, 10.05, 0.52], "O61": [8.74, 0.65, 4.34], "O67": [7.45, 0.21, 1.86], "O69": [4.54, 6.59, 4.0], "O73": [6.25, -0.17, 3.87], "O76": [5.21, 6.55, 12.03], "O86": [6.42, 4.76, 1.91], "O89": [5.39, 0.45, 0.61], "O90": [3.85, 0.3, 3.02], "O101": [8.62, 7.56, 10.32], "O107": [4.72, 4.58, 8.95]}}, {"charge": "+1", "unpaired_electrons": 0, "carriers": "on or beside the defect", "lowest_of_the_charges_tried_at_fermi_levels": "above 1.54 eV and below 3.71 eV", "formation_energy_in_r2scan_ev": 5.27, "correction_included_in_hse06_ev": 0.21, "bonds_of_the_added_S": "O at 1.51, O at 1.54, O at 1.61 Å", "unpaired_electrons_tried_in_either_method": [0, 2], "starts": {"HSE06": 1, "r²SCAN": 23}, "largest_force_ev_per_angstrom": 0.014, "relaxed_positions_of_atoms_that_moved_over_0.15_angstrom": {"Al1": [6.41, 3.39, 2.97], "Al2": [4.99, 0.67, 7.49], "Al4": [3.21, 3.69, 9.6], "Al6": [3.67, 2.19, 3.22], "Al7": [3.32, 7.82, 3.87], "Al9": [7.76, 2.0, 9.81], "Al12": [0.54, 6.36, 5.07], "Al15": [1.48, 4.72, 7.39], "Al16": [7.25, 4.63, 5.55], "Al18": [1.8, 7.29, 0.75], "Al20": [8.0, 9.88, 4.82], "Al21": [5.99, 6.35, 2.88], "Al22": [3.07, 0.48, 9.87], "Al23": [0.1, 5.79, 2.15], "Al25": [4.91, 2.46, 0.5], "Al26": [2.57, 7.53, 8.66], "Al27": [7.96, 6.31, 0.83], "Al30": [10.39, 3.65, 4.73], "Al32": [5.82, 10.43, 9.7], "Al34": [4.4, 8.25, 0.83], "Al36": [9.29, 3.3, 7.52], "Al40": [7.09, 7.68, 9.5], "Al41": [10.05, 0.75, 5.74], "Al43": [6.14, 3.7, 8.37], "O45": [7.78, 2.9, 8.23], "O46": [0.83, 10.16, 5.81], "O50": [5.14, 2.41, 2.26], "O51": [5.58, 9.03, 2.29], "O54": [1.4, 0.89, 9.35], "O55": [1.67, 3.87, 10.54], "O56": [6.16, 3.51, 4.73], "O57": [1.84, 5.79, 1.62], "O58": [8.88, 3.84, 5.82], "O59": [3.83, 4.11, 0.68], "O60": [3.22, 10.16, 0.59], "O64": [8.69, 0.44, 9.59], "O65": [10.05, 9.79, 0.68], "O66": [3.36, 9.27, 4.85], "O67": [7.63, -0.19, 2.01], "O68": [6.92, 6.02, 10.13], "O69": [4.56, 6.59, 3.96], "O70": [0.49, 4.11, 2.81], "O71": [6.64, 0.29, 8.23], "O74": [3.22, 3.98, 3.38], "O75": [10.39, 1.89, 7.2], "O76": [5.23, 6.68, 11.95], "O77": [8.65, 10.42, 6.44], "O79": [3.83, 2.05, 9.98], "O81": [2.28, 2.16, 2.05], "O83": [1.07, 10.33, 2.74], "O84": [2.61, 5.99, 7.81], "O85": [10.19, 7.28, 6.51], "O86": [6.29, 4.82, 1.99], "O88": [5.98, 8.81, 10.29], "O89": [6.05, 1.11, 0.07], "O90": [3.76, 0.34, 3.14], "O92": [0.6, 2.0, 4.39], "O96": [7.97, 2.83, 2.8], "O97": [6.39, 3.47, 10.19], "O98": [4.27, 10.46, 8.85], "O100": [10.28, 4.42, 8.54], "O101": [8.63, 7.7, 10.37], "O102": [3.2, 7.59, -0.37], "O103": [0.96, 4.7, 5.67], "O104": [5.24, 2.42, 7.37], "O106": [1.13, 7.48, 9.73], "O107": [4.59, 4.66, 8.83], "S110": [6.13, -0.26, 2.36]}}, {"charge": "0", "unpaired_electrons": 1, "carriers": "on or beside the defect", "lowest_of_the_charges_tried_at_fermi_levels": "above 3.71 eV", "formation_energy_in_r2scan_ev": 7.83, "bonds_of_the_added_S": "O at 1.54, O at 1.60 Å", "atoms_with_most_spin": [{"atom": "S110", "spin": 0.62}, {"atom": "O67", "spin": 0.12, "from_the_added_atom_angstrom": 1.5, "bonds": "S at 1.54, Al at 1.76 Å"}, {"atom": "O89", "spin": 0.1, "from_the_added_atom_angstrom": 2.4, "bonds": "Al at 1.69, Al at 1.74 Å"}], "unpaired_electrons_tried_in_either_method": [1], "starts": {"HSE06": 1, "r²SCAN": 25}, "largest_force_ev_per_angstrom": 0.022, "relaxed_positions_of_atoms_that_moved_over_0.15_angstrom": {"Al7": [3.56, 7.85, 3.78], "Al12": [0.59, 6.42, 5.01], "Al13": [3.25, 5.28, 4.51], "Al15": [1.6, 4.76, 7.33], "Al20": [7.99, 9.84, 4.91], "Al21": [5.91, 6.7, 3.05], "Al29": [8.72, 1.58, 2.92], "Al30": [9.94, 3.78, 4.31], "Al36": [9.41, 3.5, 7.39], "Al40": [7.08, 7.55, 9.56], "O45": [7.9, 3.04, 8.12], "O48": [5.31, 10.13, 6.23], "O51": [5.15, 8.37, 2.84], "O53": [2.18, 6.76, 4.36], "O58": [8.85, 4.07, 5.8], "O64": [8.66, 0.51, 9.63], "O66": [3.36, 9.31, 4.84], "O67": [7.45, 0.85, 1.94], "O69": [4.55, 6.41, 4.2], "O73": [6.44, -0.19, 3.89], "O88": [6.01, 8.59, 10.52], "O89": [5.21, 0.48, 0.56], "O90": [3.9, 0.3, 2.97], "O91": [7.18, 8.31, 5.31], "O96": [8.38, 3.21, 3.32], "O97": [6.41, 2.92, 10.06], "O99": [7.15, 8.54, 8.11], "O100": [10.38, 4.51, 8.52], "O103": [1.03, 4.82, 5.66], "S110": [6.59, -0.38, 2.3]}}]}